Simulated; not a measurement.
{"formula": "LuPtBi", "space_group": "F-43m", "property": "sound speeds, the Debye temperature, and rough estimates of the thermal conductivity", "method": {"name": "Christoffel's equation for sound, starting from the crystal as relaxed in OFR2", "program": "VASP 6.6.1", "run_in": "OFR2", "by_quantity": ["Debye temperature, longitudinal speed of sound, transverse speed of sound: OFR2, from the elastic constants"], "in_general": "The elastic constants, from strained cells in the ground state's own method, give the speeds and the Debye temperature. Cahill's model gives the conductivity of a glass, and Slack's formula a rough one for the crystal, with no scattering calculated and the anharmonicity guessed from Poisson's ratio. In our test on 51 measured crystals, with r²SCAN's elastic constants, Slack's was typically off by a factor of 2.6, either way. The ground state's own program gives the stresses. Our own scripts fit the elastic constants to them, and apply the published formulas."}, "structure": {"cell": {"a": 6.581}, "sites": [["Lu", "4a", 0, 0, 0], ["Pt", "4c", 0.25, 0.25, 0.25], ["Bi", "4b", 0.5, 0.5, 0.5]], "relaxed_in": "OFR2", "starting_structure": "a calculated one from the Materials Project"}, "values": {"longitudinal_sound_speed_of_a_polycrystal_in_km/s": 3.51, "shear_sound_speed_of_a_polycrystal_in_km/s": 1.84, "Debye_mean_of_the_sound_speeds_in_km/s": 2.05, "highest_sound_speed_in_any_direction_in_km/s": 3.53, "lowest_sound_speed_in_any_direction_in_km/s": 1.79, "acoustic_impedance_of_a_polycrystal_in_MRayl": 47.3, "Debye_temperature_from_the_elastic_constants_in_K": 213, "least_lattice_thermal_conductivity_at_300_K_by_Cahill's_model_in_W/(m_K)": 0.47, "lattice_thermal_conductivity_at_300_K_by_Slack's_formula_in_W/(m_K)": null}, "notes_on_the_results": {"notes": ["Sound, from the elastic constants by VASP's OFR2: in a polycrystal 3.51 km/s lengthwise and 1.84 in shear, from a bulk modulus of 105 GPa, a shear modulus of 45.5 GPa and a density of 13.49 g/cm³. Its acoustic impedance is 47.3 MRayl.", "The three waves' speeds in km/s are 3.48, 1.87 and 1.87 along a. Over all directions they range from 1.79 to 3.53.", "Debye temperature: 213 K, from a mean speed of 2.05 km/s, which is over the single crystal's directions and weights the slowest waves most.", "Cahill's model gives 0.47 W/(m K) at 300 K for the conductivity that its lattice would have as a glass, which is roughly the least that it could have.", "In OFR2 it is a metal, whose electrons carry and scatter heat, so Slack's estimate is left out."]}, "run_times": {"this_calculation": ["The learned potential PET-OMat, finite-difference Hessian to precondition DFT's relaxation, 2 runs (3 atoms): 9 to 10 s each on 4 vCPUs (Intel Xeon).", "VASP, OFR2 relaxation in a fixed cell for the elastic constants, 2 runs (3 atoms, 16×16×16 k-mesh, 3 steps): 18 to 23 min each on 32 vCPUs (AMD EPYC).", "Together these used 22 vCPU-hours."]}}